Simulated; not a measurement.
{"formula": "Pd15PtIn4", "space_group": "P4/mmm", "property": "Bader charges", "method": {"name": "r²SCAN, with Bader's analysis of the density", "program": "our DFT code", "known_error": "In our tests on over 100 crystals, our DFT code's and VASP's mean charges of an element differed by 0.01 e in the median, and by about 0.3 e at most, in perchlorates, where our DFT code's match a calculation with all the electrons."}, "notes": ["Sites are numbered by element in the order of the structure's list, and are given only where an element's atoms differ by 0.05 e or more.", "A Bader charge is not an oxidation state: in a salt it's usually smaller, and in an alloy it also counts how the atoms share the space.", "Our own script averages the atoms' charges, and gives any maximum of the density on a bond between two like atoms of a non-metal or metalloid to those atoms.", "Electrons between the atoms, as in an electride, count as an atom's unless the density has a maximum there.", "The values leave out spin–orbit coupling."], "structure": {"cell": {"a": 3.976, "c": 19.949}, "sites": [["Pd", "1a", 0, 0, 0], ["Pd", "2e", 0, 0.5, 0.5], ["Pd", "2g", 0, 0, 0.1961], ["Pd", "2g", 0, 0, 0.3983], ["Pd", "4i", 0, 0.5, 0.0971], ["Pd", "4i", 0, 0.5, 0.2974], ["Pt", "1c", 0.5, 0.5, 0], ["In", "2h", 0.5, 0.5, 0.1974], ["In", "2h", 0.5, 0.5, 0.3992]], "relaxed_in": "r²SCAN", "starting_structure": "a calculated one from the Alexandria database"}, "values": {"mean_charges_e": {"Pd": -0.21, "Pt": -0.24, "In": 0.86}, "charges_of_unlike_sites_e": {"Pd1": 0.04, "Pd2": -0.28, "Pd3": -0.27, "Pd4": -0.29, "Pd5": -0.1, "Pd6": -0.28}, "mean_basin_volumes_Å3": {"Pd": 16.0, "Pt": 17.2, "In": 14.5}}, "ground_state": {"method": "r²SCAN", "program": "our DFT code", "energy_above_hull_meV_per_atom": 25, "magnetic_order": "none"}, "run_times": {"this_property": ["Our DFT code, r²SCAN single point with Bader charges (20 atoms, 676 k-points): 54 s on 16 vCPUs (Intel Xeon)."]}}